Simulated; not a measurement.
{"formula": "ScMnFeSi2", "space_group": "I-4m2", "property": "orbital make-up of the electronic states", "method": {"name": "r²SCAN, with Löwdin's projections of the states", "program": "our DFT code", "known_error": "In our tests on 61 crystals, our DFT code and VASP agreed within 0.05 eV on a centre and 1 point on a share nine times in ten, but another choice of orbitals often changes a share by 10 to 60% of itself, and typically moves a centre by 0.1 eV, or by 0.3 for an early metal's d and 0.7 for a metal's p."}, "notes": ["Our DFT code projects the states on free atoms' orbitals, made orthogonal by Löwdin's method, and our own script averages over energy, so counts and shares are approximate.", "A shell's centre is the mean energy of the middle 80% of its filled states, over all its element's atoms, and its marks are the means around their 10% and 90% points. Its count includes its share of the bonds, so a formally empty shell has one too.", "Energies are from the Fermi level, and states are counted down to −12 eV, or −17 for Sc 3d and Si 3p. A shell may have gaps between its marks, so its centre is a mean and needn't be a level. Weight in a distant band can pull a mark far out, and the centre too.", "Densities of states are of both spins, and are converged to about 5%, except beside narrow peaks and in dips. Those at the Fermi level are averaged over about 0.1 eV, so beside a steep edge they take in its tail.", "The rest of the states lies in shells that aren't named, such as most elements' outer s, or in no orbital, as between the atoms. Most metals' empty p shells aren't projected on, so their neighbours' counts and shares take in part of that weight.", "The d shell of Sc is wide enough to take in part of the neighbours' states, so its weight in the filled states and at the Fermi level can be too high.", "The remaining notes are on the crystal's structure and ground state.", "r²SCAN puts the magnetic metals Cr, Fe and Co too low in energy beside many of their compounds, so one that has been made can seem unstable, most of all where that element is among its competing phases.", "r²SCAN can give a metal moments that are too large, or that the real one lacks, and can choose the wrong order."], "structure": {"cell": {"a": 3.71, "c": 10.416}, "sites": [["Sc", "2a", 0, 0, 0], ["Mn", "2c", 0, 0.5, 0.25], ["Fe", "2d", 0, 0.5, 0.75], ["Si", "4e", 0, 0, 0.3889]], "relaxed_in": "r²SCAN", "starting_structure": "a calculated one from the Alexandria database"}, "values": {"filled_shells": {"Sc 3d": {"electrons_per_atom": 2.0, "centre_eV": -2.23, "lower_mark_eV": -6.8, "upper_mark_eV": -0.3}, "Mn 3d": {"electrons_per_atom": 5.9, "centre_eV": -2.44, "lower_mark_eV": -4.5, "upper_mark_eV": -0.8}, "Fe 3d": {"electrons_per_atom": 6.9, "centre_eV": -2.43, "lower_mark_eV": -4.3, "upper_mark_eV": -0.8}, "Si 3p": {"electrons_per_atom": 3.2, "centre_eV": -3.71, "lower_mark_eV": -6.7, "upper_mark_eV": -1.3}}, "states_at_the_fermi_level_per_eV_per_atom": 0.41, "mean_states_per_eV_per_atom_in_ranges_from_the_fermi_level": {"−1.5 to 0 eV": 0.62, "−0.3 to 0 eV": 0.44, "0 to 0.3 eV": 0.42, "0 to 1.5 eV": 0.65}, "shares_at_the_fermi_level_percent": {"Fe 3d": 27, "Sc 3d": 26, "Mn 3d": 24, "Si 3p": 15, "the rest": 8}, "states_at_the_fermi_level_per_eV_per_atom_of_its_element": {"Sc 3d": 0.53, "Mn 3d": 0.48, "Fe 3d": 0.55, "Si 3p": 0.15}}, "ground_state": {"method": "r²SCAN", "program": "our DFT code", "energy_above_hull_meV_per_atom": 3, "magnetic_order": "ferromagnetic"}, "notes_on_the_results": {"notes": ["Within 1.5 eV of the Fermi level the density of states, per eV and atom and averaged over about 0.1 eV, is highest (1.01) at +1.40 eV. Within 1.5 eV of the Fermi level it is lowest (0.40) at +0.05 eV."]}, "run_times": {"this_property": ["Our DFT code, r²SCAN single point with density of states (5 atoms, 10×10×10 k-mesh, 19×19×19 k-mesh for the density of states, spin-polarised): 34 s on 16 vCPUs (AMD EPYC)."]}}